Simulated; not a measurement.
{"material": "amorphous SiO₂/largely crystalline HfO₂ with an oxide layer of 75% Ga and 25% Sm", "family": "dipole layers between amorphous silica and largely crystalline hafnia", "design": {"dopant": "Ga", "codopant": "Sm", "share": 25}, "added_cations_1e14_per_cm2": {"Ga": 5.44, "Sm": 1.81}, "method": "Learned potentials made this structure. NEP89 quenched the two films, and PET-MAD relaxed them, and then, with every mass set to 25 u, melted the middle of the stack at 5000 K, held it at 3200 K for 4.5 ps, cooled it to 1400 K in 9 ps and then to 100 K, and relaxed it. r²SCAN in our DFT code at 500 eV (PAW, Γ point, dipole correction) then relaxed it for up to 12 steps, towards 0.12 eV/Å. Atoms tagged 0 stayed where the potentials put them, and those tagged 2 moved as one body. The undoped stacks' and crystalline oxides' values were calculated beforehand in our DFT code, with the same PAW files. A threshold shift is the vacuum step of a blank, which is the same stack with a layer of HfO₂, less this stack's. The learned potential is poor for open 4f shells, so it melted Y in place of Sm, and only the DFT relaxation tells the two apart. There Sm is trivalent, with its 4f electrons held in the core, so their levels are left out of the gap.", "check_against_measurements": "This method missed its check: for six elements, differences between mean shifts were 0.32 V off, where 0.25 was allowed and predicting no change gives 0.44. That supports a large change's direction, and not its size. The other quantities are unchecked. No measured shift was compared for Ga. No measured shift was compared for Sm.", "limits": "There is no silicon channel, gate metal or fixed charge, and the layer was put at the interface by hand. The potentials have no explicit long-range electrostatics. PET-MAD's energies favour large dipoles more than r²SCAN's do, so it probably exaggerates differences between layers. The slab's free faces can set its gap. The melt's height is fixed by an assumed volume for each oxide, which the added thickness mostly repeats.", "note": "This is one small glass. Its step scatters from glass to glass by 0.6 to 1.2 V, depending on the layer, so only the mean of many is a prediction. A state's shares are as our DFT code divides it among the atoms, and another division would give other shares.", "caution": "Some of these results are doubtful; see the notes after them.", "zero_of_the_shifts": "The blank only adds HfO₂ to HfO₂, which should shift nothing, yet its vacuum step lies 0.26 ± 0.05 V from that of the stack with no layer, for an unknown cause. So the zero of these shifts is unsure by about that much, and those from the blank were mostly more negative than the measured ones. This layer's mean shift is negative from the blank and positive from the stack with no layer, so the calculation doesn't show which way it moves a threshold.", "threshold_shift_of_all_cells_V": {"mean": -0.118, "standard_error": 0.086, "cells": 127, "mean_from_the_stack_with_no_layer": 0.145}, "r2SCAN": {"vacuum_step_hafnia_less_silica_eV": -1.165, "slab_gap_eV": 3.866, "highest_filled_state_shares": {"Si": 0.0, "O": 0.95, "Hf": 0.05, "Ga": 0.0, "Sm": 0.0}, "lowest_empty_state_shares": {"Si": 0.03, "O": 0.56, "Hf": 0.08, "Ga": 0.27, "Sm": 0.05}, "threshold_shift_V": -0.228, "largest_force_left_eV_per_angstrom": 0.472, "dopants": {"Ga": {"effective_coordination_number": 3.84, "oxygen_bond_angstrom": 1.866, "share_of_its_oxygens_on_Si": 0.35, "share_of_its_oxygens_on_Hf": 0.55}, "Sm": {"effective_coordination_number": 5.3, "oxygen_bond_angstrom": 2.348, "share_of_its_oxygens_on_Si": 0.42, "share_of_its_oxygens_on_Hf": 0.42}}, "Si_O_Si_bridges": 42, "oxygens_on_one_Si": 12, "O_O_bonds": 0}, "structure_from_the_learned_potentials": {"cell_angstrom": [10.5, 10.5, 29.0], "elements": "Si O O O O O O O O O Si Si O Si O O O O O Si O O Si Si Si O O Si O O O O O Si Si Si Si O O O Si O Si O O Si O Si O O O O O O O Si Si O O Si O Si Si O O Si O O O O O Si Hf Hf O Hf Hf O O O Hf O Hf O O O O O O O O O O O Hf Hf O O O O O O O O O O O Hf O O O Hf O Hf Hf O Hf O O Hf O Hf Hf O O Hf O O Hf O O Hf Hf O Hf O O O Hf O Hf O O Hf O O O Ga O Ga Sm O O O O Sm O O O Ga Ga O Ga Ga", "tags": "01001000000011111010000110011010001111010101011010101011001001100001111011121212221222222221112211222112122112121211121212221112211121211112122111111111111111111111", "positions_angstrom": [[1.001, 0.464, 6.363], [1.026, 9.572, 10.345], [0.733, 9.462, 5.736], [10.414, 1.648, 6.021], [2.072, 0.182, 13.074], [9.079, 9.995, 8.7], [3.467, 5.588, 7.575], [7.79, 6.24, 5.375], [2.524, 7.428, 5.75], [0.857, 7.606, 7.688], [3.625, 1.691, 6.826], [9.263, 5.832, 5.957], [9.199, 2.348, 12.568], [4.333, 9.175, 11.504], [4.708, 0.104, 12.263], [6.475, 2.156, 12.334], [5.756, 4.962, 11.737], [1.061, 4.887, 7.924], [1.162, 6.645, 17.806], [0.24, 6.236, 8.318], [2.949, 3.075, 7.313], [9.174, 3.035, 8.054], [0.988, 7.881, 6.085], [6.705, 5.79, 10.703], [1.24, 4.813, 10.712], [4.939, 6.402, 5.427], [7.831, 2.153, 5.997], [9.593, 2.455, 10.964], [0.53, 6.139, 9.958], [4.55, 7.909, 7.507], [4.945, 1.726, 10.247], [6.599, 3.22, 8.054], [0.977, 0.293, 7.969], [2.572, 4.368, 8.187], [7.701, 2.245, 13.373], [0.094, 10.455, 9.32], [1.48, 9.479, 11.967], [7.473, 9.194, 10.591], [10.41, 6.859, 5.365], [5.431, 8.119, 11.961], [3.802, 6.824, 6.542], [8.145, 2.391, 10.261], [9.294, 2.764, 6.431], [7.655, 4.817, 9.795], [5.089, 1.95, 6.159], [7.067, 8.29, 11.884], [2.519, 4.243, 9.802], [7.906, 3.385, 9.032], [10.494, 3.749, 10.75], [3.947, 0.714, 8.06], [4.471, 9.574, 9.941], [9.305, 6.053, 7.582], [10.394, 1.201, 10.374], [6.349, 5.993, 7.537], [1.843, 4.913, 12.206], [4.978, 1.707, 11.857], [7.565, 9.588, 9.031], [6.233, 4.165, 5.6], [0.118, 9.246, 12.772], [6.339, 5.727, 5.93], [6.504, 0.295, 8.805], [4.966, 0.459, 9.248], [2.472, 7.571, 17.735], [2.498, 0.951, 5.915], [7.126, 8.416, 8.012], [6.422, 2.822, 6.467], [9.533, 4.225, 5.705], [7.43, 3.418, 14.498], [5.807, 6.802, 9.759], [3.718, 2.447, 12.436], [2.861, 8.602, 11.842], [5.906, 7.376, 8.242], [1.904, 3.156, 19.45], [8.608, 2.837, 19.531], [8.996, 6.312, 18.726], [8.718, 7.05, 23.206], [5.11, 8.255, 19.527], [1.714, 8.304, 21.622], [3.719, 9.717, 19.978], [1.717, 0.33, 21.817], [3.467, 9.716, 22.106], [5.217, 8.304, 21.624], [6.988, 5.481, 18.362], [10.47, 5.9, 23.63], [3.467, 3.094, 23.577], [8.717, 5.578, 21.82], [10.467, 8.34, 23.579], [5.215, 3.054, 21.621], [6.963, 3.092, 23.576], [6.966, 8.343, 23.581], [3.468, 0.653, 23.63], [10.23, 9.384, 19.859], [3.506, 4.262, 19.961], [6.627, 6.92, 17.009], [3.467, 4.465, 22.106], [10.467, 9.715, 22.108], [10.441, 3.82, 19.809], [5.396, 1.146, 14.51], [10.468, 3.092, 23.575], [6.966, 0.653, 23.635], [1.717, 3.055, 21.621], [7.029, 9.504, 19.797], [9.108, 1.156, 18.536], [3.468, 5.903, 23.633], [1.659, 3.851, 17.556], [8.716, 8.305, 21.624], [5.219, 0.329, 21.816], [0.039, 10.27, 18.051], [9.348, 6.502, 16.037], [5.216, 5.579, 21.817], [1.429, 2.607, 14.258], [6.966, 9.715, 22.11], [4.552, 9.31, 14.591], [1.718, 7.05, 23.204], [5.158, 2.949, 19.461], [8.829, 9.021, 17.693], [6.888, 0.347, 18.056], [8.716, 0.328, 21.821], [5.143, 9.418, 17.811], [5.218, 1.8, 23.204], [1.449, 1.286, 18.286], [8.717, 1.801, 23.206], [5.216, 7.05, 23.206], [6.965, 5.904, 23.63], [3.445, 1.803, 19.628], [3.412, 0.254, 18.302], [3.292, 7.395, 16.354], [10.468, 0.653, 23.631], [1.718, 1.802, 23.204], [6.983, 4.195, 20.013], [8.395, 4.03, 17.786], [5.113, 7.882, 15.804], [6.966, 4.466, 22.105], [6.85, 1.703, 19.583], [10.468, 4.466, 22.105], [5.078, 1.434, 17.86], [0.14, 0.619, 16.046], [1.962, 9.19, 17.814], [8.594, 8.109, 19.574], [1.72, 5.58, 21.814], [10.25, 5.351, 17.358], [3.463, 8.344, 23.576], [8.716, 3.054, 21.622], [1.303, 2.312, 16.233], [7.64, 6.79, 11.607], [3.589, 7.211, 18.873], [6.712, 6.959, 19.712], [8.168, 7.844, 16.333], [7.483, 9.033, 13.219], [5.261, 5.26, 13.429], [10.407, 0.597, 13.833], [6.971, 9.209, 15.883], [4.099, 4.194, 14.367], [3.138, 1.283, 15.976], [7.242, 1.732, 16.636], [5.153, 2.699, 15.944], [8.109, 0.888, 14.165], [5.531, 4.126, 17.798], [5.683, 6.612, 14.458], [2.619, 3.629, 13.276], [8.399, 3.014, 16.101], [10.113, 3.564, 16.056], [6.579, 10.18, 14.341], [3.632, 0.376, 14.23]]}, "structure_after_r2SCAN": {"cell_angstrom": [10.5, 10.5, 29.0], "elements": "Si O O O O O O O O O Si Si O Si O O O O O Si O O Si Si Si O O Si O O O O O Si Si Si Si O O O Si O Si O O Si O Si O O O O O O O Si Si O O Si O Si Si O O Si O O O O O Si Hf Hf O Hf Hf O O O Hf O Hf O O O O O O O O O O O Hf Hf O O O O O O O O O O O Hf O O O Hf O Hf Hf O Hf O O Hf O Hf Hf O O Hf O O Hf O O Hf Hf O Hf O O O Hf O Hf O O Hf O O O Ga O Ga Sm O O O O Sm O O O Ga Ga O Ga Ga", "tags": "01001000000011111010000110011010001111010101011010101011001001100001111011121212221222222221112211222112122112121211121212221112211121211112122111111111111111111111", "positions_angstrom": [[1.001, 0.464, 6.363], [1.002, 9.448, 10.228], [0.733, 9.462, 5.736], [10.414, 1.648, 6.021], [1.717, -0.063, 12.933], [9.079, 9.995, 8.7], [3.467, 5.588, 7.575], [7.79, 6.24, 5.375], [2.524, 7.428, 5.75], [0.857, 7.606, 7.688], [3.625, 1.691, 6.826], [9.263, 5.832, 5.957], [9.018, 2.175, 12.538], [4.316, 9.069, 11.42], [4.559, 0.01, 12.161], [6.258, 2.099, 12.253], [5.77, 4.987, 11.731], [1.061, 4.887, 7.924], [0.682, 6.27, 17.528], [0.24, 6.236, 8.318], [2.949, 3.075, 7.313], [9.174, 3.035, 8.054], [0.988, 7.881, 6.085], [6.729, 5.794, 10.702], [1.16, 4.778, 10.68], [4.939, 6.402, 5.427], [7.831, 2.153, 5.997], [9.534, 2.365, 10.974], [0.445, 6.103, 9.952], [4.55, 7.909, 7.507], [4.793, 1.666, 10.224], [6.599, 3.22, 8.054], [0.977, 0.293, 7.969], [2.572, 4.368, 8.187], [7.484, 2.23, 13.269], [0.085, 10.414, 9.297], [1.404, 9.176, 11.824], [7.512, 9.214, 10.608], [10.41, 6.859, 5.365], [5.483, 8.125, 11.988], [3.802, 6.824, 6.542], [8.106, 2.337, 10.22], [9.294, 2.764, 6.431], [7.681, 4.81, 9.812], [5.089, 1.95, 6.159], [7.11, 8.289, 11.885], [2.476, 4.23, 9.801], [7.906, 3.385, 9.032], [10.463, 3.644, 10.752], [3.947, 0.714, 8.06], [4.541, 9.462, 9.862], [9.305, 6.053, 7.582], [10.324, 1.059, 10.462], [6.349, 5.993, 7.537], [1.736, 4.966, 12.162], [4.756, 1.626, 11.833], [7.565, 9.588, 9.031], [6.233, 4.165, 5.6], [0.071, 8.598, 12.518], [6.339, 5.727, 5.93], [6.504, 0.295, 8.805], [4.954, 0.413, 9.235], [1.95, 7.266, 17.472], [2.498, 0.951, 5.915], [7.126, 8.416, 8.012], [6.422, 2.822, 6.467], [9.533, 4.225, 5.705], [7.193, 3.434, 14.328], [5.832, 6.811, 9.763], [3.453, 2.307, 12.402], [2.86, 8.434, 11.692], [5.906, 7.376, 8.242], [1.401, 2.832, 19.194], [8.066, 2.536, 19.283], [8.469, 6.015, 18.585], [8.176, 6.773, 22.971], [4.623, 7.958, 19.262], [1.172, 8.028, 21.386], [3.227, 9.387, 19.745], [1.176, 0.053, 21.581], [2.925, 9.44, 21.87], [4.675, 8.028, 21.388], [6.452, 5.252, 18.248], [9.928, 5.624, 23.394], [2.925, 2.817, 23.341], [8.175, 5.301, 21.585], [9.925, 8.063, 23.343], [4.674, 2.777, 21.385], [6.421, 2.816, 23.341], [6.424, 8.066, 23.346], [2.926, 0.377, 23.395], [9.668, 9.166, 19.661], [2.976, 3.968, 19.748], [6.044, 6.903, 17.097], [2.925, 4.188, 21.87], [9.925, 9.438, 21.873], [9.921, 3.522, 19.444], [4.971, 0.981, 14.393], [9.926, 2.815, 23.339], [6.424, 0.376, 23.4], [1.176, 2.778, 21.385], [6.484, 9.212, 19.422], [8.511, 0.86, 18.201], [2.926, 5.626, 23.397], [1.556, 3.391, 17.269], [8.174, 8.028, 21.388], [4.677, 0.052, 21.581], [-0.487, 9.965, 17.8], [8.648, 6.135, 15.878], [4.674, 5.302, 21.582], [1.337, 2.688, 14.212], [6.425, 9.438, 21.875], [4.159, 9.1, 14.367], [1.177, 6.773, 22.968], [4.608, 2.679, 19.276], [8.529, 8.572, 17.424], [6.296, 0.151, 17.785], [8.174, 0.052, 21.586], [4.502, 9.162, 17.507], [4.676, 1.523, 22.968], [0.898, 0.962, 18.117], [8.175, 1.524, 22.97], [4.675, 6.773, 22.971], [6.424, 5.627, 23.395], [2.911, 1.485, 19.481], [2.835, -0.028, 18.108], [2.741, 7.192, 16.06], [9.926, 0.376, 23.395], [1.176, 1.525, 22.968], [6.463, 3.906, 19.806], [7.818, 3.787, 17.595], [4.581, 7.814, 15.752], [6.424, 4.189, 21.87], [6.318, 1.435, 19.378], [9.926, 4.189, 21.869], [4.508, 1.186, 17.706], [-0.279, 0.233, 15.77], [1.402, 8.855, 17.634], [8.072, 7.854, 19.343], [1.178, 5.303, 21.578], [9.651, 5.09, 17.18], [2.921, 8.067, 23.34], [8.174, 2.778, 21.386], [0.87, 2.022, 15.966], [7.675, 6.794, 11.606], [3.115, 6.907, 18.569], [6.207, 6.655, 19.668], [7.569, 7.577, 16.142], [7.564, 9.094, 13.221], [5.25, 5.306, 13.412], [9.781, -0.161, 13.6], [6.544, 9.172, 15.836], [3.973, 4.264, 14.185], [2.655, 0.865, 15.844], [6.614, 1.632, 16.443], [4.523, 2.604, 15.807], [7.72, 0.898, 14.172], [4.992, 3.934, 17.664], [5.649, 6.624, 14.502], [2.485, 3.661, 13.183], [7.916, 2.777, 15.947], [9.67, 3.245, 16.052], [6.256, 10.125, 14.261], [3.216, 0.167, 14.114]]}, "notes_on_the_results": {"known_limit": "Where our DFT code holds a lanthanide's 4f shell in the core, it uses pslibrary's PAW files with an added f projector. That projector was set by agreement with VASP, so a repeat in VASP isn't wholly independent. "}, "run_times": ["melt and quench of 2 cells with the learned potential PET-MAD, 64 runs (164 atoms): 2,119 to 5,181 s each on 4 vCPUs (AMD EPYC, Intel Xeon).", "r²SCAN relaxation in our DFT code, 128 runs (164 atoms): 123 to 855 s each on 16 vCPUs (AMD EPYC, Intel Xeon).", "HSE06 single point in our DFT code, 4 runs (164 atoms): 440 to 937 s each on 16 vCPUs (AMD EPYC, Intel Xeon)."]}